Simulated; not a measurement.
{"formula": "BaSe", "space_group": "Fm-3m", "property": "the electronic and static permittivities, Born charges and optical vibrations at Γ", "method": {"name": "the dielectric response, starting from the crystal as relaxed in HSEsol", "program": "our DFT code", "run_in": "HSEsol", "as_run": ["Our DFT code calculated the response to a field and the vibrations at Γ by perturbation theory in HSEsol, for the relaxed crystal."], "by_quantity": ["birefringence: HSEsol, of the electrons alone, at long wavelengths; in size", "refractive index: HSEsol, of the electrons alone, at long wavelengths"], "in_general": "Perturbation theory gives the electronic permittivity and, except in most magnets, the Born charges. Where it can't take the ground state's functional, another stands in. Harmonic vibrations give the ions' part. Against measurements, r²SCAN's electronic permittivity was typically 5% off (HSE06's 2%), at worst 31% high or 66% low, and the top frequency 3%. Across 120 crystals, r²SCAN's static permittivity was typically 4% off below 20, and 21% above. Our DFT code gives the electrons' response and force constants. A repeat uses VASP. Our own scripts take slopes where runs give only forces or Berry phases, impose symmetry and sum rules, find the modes, and apply Gonze and Lee's formulas."}, "notes": ["Our DFT code calculated the response to a field and the vibrations at Γ by perturbation theory in HSEsol, for the relaxed crystal."], "values": {"electronic_permittivity": 4.81, "static_permittivity": 12.2, "refractive_index": 2.193, "birefringence": 0, "lowest_optical_vibration_at_Γ_in_cm⁻¹": 110, "highest_vibration_at_Γ_without_the_longitudinal_shift_in_cm⁻¹": 110, "highest_vibration_at_Γ_with_the_longitudinal_shift_in_cm⁻¹": 175}, "structure": {"cell": {"a": 6.564}, "sites": [["Ba", "4a", 0, 0, 0], ["Se", "4b", 0.5, 0.5, 0.5]], "relaxed_in": "HSEsol", "starting_structure": "a measured one from the Crystallography Open Database"}, "notes_on_the_results": {"notes": ["Electronic permittivity ε∞, with the ions held: 4.81. Well below the gap and above the vibrations, the mean gives a refractive index of 2.193.", "Born charges in e, as means over directions: Ba +2.53, Se −2.53.", "Static permittivity, with the ions free and the cell held: 12.2. The ions' part comes from the vibration at 110 cm⁻¹, whose kinetic energy is 63% Se and 37% Ba.", "Optical vibrations at Γ, without the longitudinal shift, in cm⁻¹: 110* (×3). Those marked * are infrared-active. With the field that a long polar wave brings, the highest frequency in any direction is 175 cm⁻¹."]}, "run_times": {"this_calculation": ["Our DFT code, HSEsol DFPT Γ-point phonons with their ground state (2 atoms, 6×6×6 k-mesh): 30 s on 16 vCPUs (Intel Xeon).", "Our DFT code, HSEsol single point (2 atoms, 4×4×4 k-mesh): 3 s on 16 vCPUs (Intel Xeon).", "Our DFT code, HSEsol DFPT permittivity and Born charges with their ground state (2 atoms, 4×4×4 k-mesh, 6×6×6 k-mesh for the field's response in a reduced basis, 3×3×3 k-mesh for the exact exchange in that response): 47 s on 16 vCPUs (Intel Xeon).", "Together these used 21 vCPU-minutes."]}}